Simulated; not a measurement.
{"formula": "Sr2CaRuO6", "space_group": "P2_1/c", "property": "band gap", "method": {"name": "HSE06, without phonons or spin–orbit coupling", "program": "dft", "known_error": "In our one test on a magnet of a 4d or 5d metal HSE06's gap was about 2 eV wider than the measured one, and in 44 magnetic insulators of 3d metals it missed by 0.7 eV on average."}, "notes": ["The least direct gap is taken within one spin.", "Coordinates of k are in the reciprocal axes of the conventional cell.", "The remaining notes are on the crystal's structure and ground state.", "Without a U, r²SCAN can turn an insulating oxide or halide with moments into a metal.", "r²SCAN can give a metal moments that are too large, or that the real one lacks, and can choose the wrong order."], "caution": "Some of these results are doubtful; see the notes after them.", "structure": {"cell": {"a": 5.737, "b": 5.834, "c": 9.93, "beta": 124.93}, "sites": [["Sr", "4e", 0.2594, 0.0438, 0.7492], ["Ca", "2a", 0, 0, 0], ["Ru", "2d", 0.5, 0, 0.5], ["O", "4e", 0.1952, 0.0215, 0.2724], ["O", "4e", 0.2721, 0.6906, 0.0402], ["O", "4e", 0.3584, 0.2329, 0.0436]], "relaxed_in": "r²SCAN", "starting_structure": "a calculated one from the Alexandria database"}, "values": {"band_gap_eV": 1.07, "gap_type": "indirect", "valence_top_at": "zone-boundary point k = (0.5, 0.5, −0.5)", "conduction_bottom_at": "Γ", "least_direct_gap_eV": 1.25, "least_direct_gap_at": "zone-boundary point k = (0.5, 0, 0)"}, "ground_state": {"method": "r²SCAN", "program": "dft", "energy_above_hull_meV_per_atom": 0, "band_gap_eV": 0.0, "magnetic_order": "ferromagnetic", "kind_of_order_is_decided_in_this_method": false}, "notes_on_the_results": {"notes": ["Both edges belong to the majority spin.", "HSE06 can hold up moments and open a false gap in a compound of a 4d or 5d metal that is really a metal, as many ruthenates and molybdates are.", "The structure was relaxed as a metal's, since r²SCAN leaves it no gap.", "The remaining notes are on the crystal's structure and ground state.", "The magnetic order is undecided, since the lowest states are too close to rank with confidence.", "The ground state leaves out spin–orbit coupling, which is strong on Ru, and can change or remove the moments, and with them the order and any gap."]}, "run_times": {"this_property": ["HSE06 single point with band energies (20 atoms, 60 k-points, bands at 12 k-points, spin-polarised): 2.3 min on 16 vCPUs (AMD EPYC)."]}}